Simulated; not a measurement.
{"molecule": "HfCl(OMe)2", "what": "The cross section and rate for the ionisation of chlorodimethoxohafnium by electrons, with its polarisability, in the gas", "formula": "C2H6ClHfO2", "ligands": {"OMe": "methoxo"}, "about": "Each species is calculated as one molecule in vacuum, in its lowest form found. Molecules are chosen to fill series, and some have never been made.", "series": ["The ions of MCl(OMe)2, in the gas", "The ions of Hf(OMe)2X, in the gas", "The ions of HfClX2, in the gas", "The ions of HfClₙ(OMe)2, in the gas", "The ions of HfCl₃₋ₙ(OMe)ₙ, in the gas", "The ions of HfCl(OMe)ₙ, in the gas"], "method": {"structure": "The lowest form found of the neutral, a doublet, from starts that the learned potential OrbMol-v2 proposed. It was relaxed in ωB97X-D3(BJ), in PySCF.", "cross_section": "The binary-encounter-Bethe (BEB) model of Kim and Rudd (Phys. Rev. A 50, 3954), a formula with no fitted constant, on the binding and kinetic energies of Hartree–Fock orbitals from PySCF 2.15.1. Those are in def2-TZVP. The level with the largest share (100%) of the orbital that ωB97X-D3(BJ)'s ion lacks is moved to ωB97M-V's vertical ionisation energy, as is any that lies above that, and the others keep Hartree–Fock's energies, which are often too deep. The rates depend strongly on those levels, so they're rougher than the peak. It's the total over all the ions that a collision gives, but leaves out excitation followed by autoionisation. Orbitals of like energies are listed together. Atoms beyond Ne have that basis uncontracted, and SBKJC core potentials, after Huo and Kim (Chem. Phys. Lett. 319, 576). Ionisation from those cores is left out.", "on_G₀W₀'s_levels": "The same sum, on ωB97X-D3(BJ)'s orbitals in that basis, with their binding energies from PySCF's G₀W₀ (density-fitted, by analytic continuation), and with no level moved. Each estimates a band of the photoelectron spectrum, without spin–orbit coupling, though beyond about 20 eV a real band often breaks up into satellites. Levels that DFT puts deeper than 40 eV only keep DFT's energies, and are marked so. A level's make-up is Löwdin's, in the free atoms' orbitals. Each spin has levels of its own, which only roughly stand for the ion's multiplets.", "dipole_and_polarisability": "ωB97M-V without its VV10 term, in PySCF, with all electrons in x2c-TZVPPall and diffuse functions. The polarisability is the electronic part alone, from the dipole in small static fields."}, "checks_against_measurements": ["On 1 measured peak cross section of a transition metal's compound, BEB on Hartree–Fock's levels is off by 0.30 Å² (2.0%), but that is too few to judge. BEB on G₀W₀'s levels is off by 9.7%.", "The rates, and the cross sections away from the peak, aren't checked.", "On 23 measured first photoelectron bands of transition metals' compounds (mostly closed shells), G₀W₀ is off by a mean of 0.25 eV (2.6%) and at most 0.7 eV, which passes the limit of 5% that was set beforehand. Their deeper levels aren't checked.", "On 16 measured polarisabilities (of hydrides, halides, three metallocenes and OsO4), ωB97M-V is off by a mean of 0.31 Å³ (3.6%), which passes the limit of 6% that was set beforehand, as do its trends. It had no case like this one, so this counts as unchecked."], "vertical_ionisation_energy_eV": {"ωB97M-V": 6.76, "PBE0-D3(BJ)": 6.81, "r²SCAN-D4": 6.87, "B2GP-PLYP-D3(BJ)": 6.72, "CCSD(T)": 6.75}, "Hartree–Fock_orbitals_[binding_eV,kinetic_eV,electrons]": [[7.6, 23.8, 1, "moved to the ionisation energy"], [12.0, 35.9, 2], [12.1, 31.6, 1], [12.2, 28.1, 1], [12.4, 39.3, 3], [12.5, 46.1, 5], [13.4, 28.8, 2], [16.7, 46.2, 2], [17.0, 35.1, 6], [17.1, 42.2, 2], [17.5, 49.2, 2], [24.9, 44.1, 4], [28.4, 15.6, 2], [35.7, 71.0, 4], [43.9, 44.5, 1], [45.4, 43.1, 5], [81.5, 33.1, 2], [306.9, 436.0, 4], [559.1, 794.4, 4]], "BEB_cross_section_Å²": {"8 eV": 0.253, "10 eV": 0.645, "12 eV": 0.965, "15 eV": 2.59, "20 eV": 5.77, "30 eV": 10.5, "50 eV": 14.6, "70 eV": 15.7, "100 eV": 15.4, "200 eV": 12.5, "500 eV": 7.46, "1000 eV": 4.55}, "its_peak": {"eV": 78, "Å²": 15.7}, "BEB_rate_coefficient_for_Maxwellian_electrons_m³_per_s": {"kT = 2 eV": {"value": 8e-16, "with_the_methods'_highest_and_lowest_ionisation_energies": [7.5e-16, 8.2e-16]}, "kT = 3 eV": {"value": 4.4e-15, "with_the_methods'_highest_and_lowest_ionisation_energies": [4.2e-15, 4.4e-15]}, "kT = 5 eV": {"value": 2.3e-14, "with_the_methods'_highest_and_lowest_ionisation_energies": [2.3e-14, 2.3e-14]}, "kT = 10 eV": {"value": 1.1e-13, "with_the_methods'_highest_and_lowest_ionisation_energies": [1.1e-13, 1.1e-13]}}, "on_G₀W₀'s_levels": {"G₀W₀_levels_[binding_eV,kinetic_eV,electrons,make-up]": [[6.7, 23.7, 1, "60% Hf 5d, 37% Hf 6s"], [11.0, 49.3, 4, "59% O 2p"], [11.3, 49.4, 4, "57% O 2p"], [11.5, 25.5, 2, "79% Cl 3p"], [11.6, 28.6, 2, "70% Cl 3p"], [12.5, 28.0, 2, "72% Cl 3p"], [15.5, 42.9, 2, "38% C 2p, 36% O 2p"], [15.8, 33.6, 6, "47% C 2p, 25% O 2p"], [15.8, 45.7, 2, "42% O 2p, 32% C 2p"], [16.1, 51.1, 2, "53% O 2p, 23% C 2p"], [22.3, 46.1, 4, "36% C 2s, 31% H 1s"], [23.8, 15.6, 2, "90% Cl 3s"], [30.5, 71.4, 4, "63% O 2s"], [40.8, 43.4, 3, "99% Hf 5p", "DFT's"], [41.3, 42.9, 3, "94% Hf 5p", "DFT's"], [73.2, 33.6, 2, "98% Hf 5s", "DFT's"], [280.9, 435.6, 4, "99% C 1s", "DFT's"], [523.0, 793.8, 4, "100% O 1s", "DFT's"]], "BEB_cross_section_Å²": {"8 eV": 0.261, "10 eV": 0.656, "12 eV": 1.33, "15 eV": 3.47, "20 eV": 7.34, "30 eV": 12.7, "50 eV": 17.0, "70 eV": 18.0, "100 eV": 17.5, "200 eV": 14.0, "500 eV": 8.29, "1000 eV": 5.04}, "its_peak": {"eV": 74, "Å²": 18.0}, "BEB_rate_coefficient_for_Maxwellian_electrons_m³_per_s": {"kT = 2 eV": 9.5e-16, "kT = 3 eV": 5.4e-15, "kT = 5 eV": 2.9e-14, "kT = 10 eV": 1.3e-13}, "agreement": "Its first level, at 6.74 eV, is within 1% of ωB97M-V's vertical ionisation energy without its spin–orbit shift. Its peak is 14% above that on Hartree–Fock's levels, and its rate at kT = 3 eV is 25% above theirs."}, "in_ωB97M-V": {"dipole_moment_D": 3.37, "mean_polarisability_Å³": 14.8}, "atoms_in_ωB97X-D3(BJ)_Å": "Hf 0.000 0.000 0.000; Cl -1.321 -1.839 0.715; C 0.845 0.428 -3.169; O 0.465 0.206 -1.840; H 1.514 1.292 -3.236; H 1.363 -0.450 -3.564; H -0.039 0.620 -3.785; C 1.090 2.297 2.115; O 0.608 1.302 1.256; H 0.255 2.804 2.608; H 1.670 3.038 1.555; H 1.732 1.854 2.881", "run_times": ["ωB97X-D3(BJ) relaxations of a neutral species, with its vibrations, and its single points in four functionals and with spin–orbit coupling, and its ions at that structure, its Hartree–Fock orbitals and its dipole in small fields, in PySCF (12 atoms): 1,525 s on 8 vCPUs (AMD EPYC).", "ωB97X-D3(BJ) single points of a neutral and its cation, with the neutral's Hartree–Fock orbitals and G0W0 levels, in PySCF (12 atoms): 116 s on 8 vCPUs (AMD EPYC)."]}